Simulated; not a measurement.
{"formula": "Cs2ZnSnCl6", "space_group": "Fm-3m", "property": "relaxed structure and formation energy", "method": {"name": "r²SCAN+rVV10", "program": "dft"}, "notes": ["A learned potential took the relaxation's first steps, and DFT finished it. No distortion of lower symmetry was looked for, except any that an order of spins or orbitals brings, so the crystal may be unstable against one.", "The values with spin–orbit coupling rest on a further run, with no atom moved. All the others leave it out.", "The hull is built from a list of measured and predicted phases of these elements, in the same method. Most of those were relaxed by a learned potential and then loosely by DFT, which in a few left the potential's cell as it was.", "The formation energy is relative to bcc Cs, hcp Zn, grey Sn and Cl₂ molecules.", "Our list of phases has no other structure of this formula, so none was compared.", "The gap of a halide in r²SCAN+rVV10 is typically 25 to 35% too narrow, by our tests."], "values": {"formation_energy_eV_per_atom": -1.773, "energy_above_hull_meV_per_atom": 28, "cohesive_energy_eV_per_atom": 3.23, "band_gap_eV": 2.11, "gap_is_direct": false, "least_direct_gap_eV": 2.92, "density_g_per_cm3": 3.84, "volume_Å3_per_atom": 28.66, "magnetic_order": "none", "formation_energy_with_spin_orbit_eV_per_atom": -1.769, "band_gap_with_spin_orbit_eV": 2.08, "least_direct_gap_with_spin_orbit_eV": 2.89, "dimensions_of_bonding": 3, "is_polar": false, "nearest_neighbours_Å": {"Zn–Cl": 2.46, "Sn–Cl": 2.77, "Cs–Cl": 3.7}, "neighbours": {"Cs": "12 Cl at 3.70 Å [CsCl₁₂ cuboctahedron]", "Zn": "6 Cl at 2.46 Å [ZnCl₆ octahedron]", "Sn": "6 Cl at 2.77 Å [SnCl₆ octahedron]", "Cl": "1 Zn at 2.46 Å, 1 Sn at 2.77 Å (Zn–Cl–Sn 180°) and 4 Cs at 3.70 Å"}, "lowest_mixture_of_other_formulas": [{"formula": "CsSn2Cl5", "space_group": "I4/mcm", "share_of_atoms": 0.4, "formation_energy_eV_per_atom": -1.546, "structure_is_from": "the Materials Project"}, {"formula": "Cs2ZnCl4", "space_group": "Pnma", "share_of_atoms": 0.35, "formation_energy_eV_per_atom": -2.043, "structure_is_from": "the Materials Project"}, {"formula": "CsZnCl3", "space_group": "Pnma", "share_of_atoms": 0.25, "formation_energy_eV_per_atom": -1.867, "structure_is_from": "our own calculations"}], "energy_above_that_mixture_meV_per_atom": 28}, "structure": {"cell": {"a": 10.466}, "sites": [["Cs", "8c", 0.25, 0.25, 0.25], ["Zn", "4a", 0, 0, 0], ["Sn", "4b", 0.5, 0.5, 0.5], ["Cl", "24e", 0.2349, 0, 0]], "relaxed_in": "r²SCAN+rVV10", "before_relaxation": {"source": "a calculated one from the Alexandria database", "space_group": "Fm-3m", "cell": {"a": 10.673}, "sites": [["Cs", "8c", 0.25, 0.25, 0.25], ["Zn", "4a", 0, 0, 0], ["Sn", "4b", 0.5, 0.5, 0.5], ["Cl", "24e", 0.2353, 0, 0]]}}, "notes_on_the_results": {"notes": ["Through its 6 Cl, Zn shares corners with 6 Sn. Through its 6 Cl, Sn shares corners with 6 Zn. That count leaves out Cs.", "No moments survive from a start with parallel spins.", "The band gap is indirect, from X to L. The least direct gap lies at a point near k = (0.57, 0.51, 0.42). Here k is in the reciprocal axes of the conventional cell."], "on_the_method": {"known_error": "On compounds with a large volume per atom in our tests, it missed measured formation enthalpies by 0.06 eV per atom and volumes by 1.7% on average. Its competing phases and elements may have used any of our builds. Put on one zero, their energies agreed within 0.13 meV per atom in nine of ten, but about one magnetic run in fifty ended in another state."}}, "run_times": {"relaxation_and_ground_state": ["The learned potential PET-MAD, first guess at the structure, which DFT may not use (10 atoms): 14 s on 4 vCPUs (AMD EPYC).", "r²SCAN+rVV10 single point, 3 runs (10 atoms): from 7 s (3×3×3 k-mesh) to 11 s (5×5×5 k-mesh) on 4 vCPUs (Intel Xeon), summing to 28 s.", "r²SCAN+rVV10 relaxation (10 atoms, 3×3×3 k-mesh, 5 steps): 12 s on 4 vCPUs (Intel Xeon).", "r²SCAN+rVV10 single point with band energies, 3 runs (10 atoms, 3×3×3 k-mesh): from 9 s (bands at 22 k-points) to 9 s (bands at 15 k-points) on 4 vCPUs (Intel Xeon), summing to 27 s.", "r²SCAN+rVV10+SOC single point with band energies (10 atoms, 3×3×3 k-mesh, bands at 10 k-points): 9 s on 16 vCPUs (Intel Xeon).", "Together these used 7.8 vCPU-minutes."]}}